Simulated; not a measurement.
{"formula": "ZnSc2S4", "space_group": "Fd-3m", "property": "dielectric response", "method": {"name": "r²SCAN perturbation theory, at 0 K", "program": "dft"}, "notes": ["In our tests on crystals that have gaps under 1.5 eV and no Pb or Bi, the electronic permittivity was up to 40% off.", "The indices and the reflectance, at normal incidence, hold well below the gap and above the vibrations, and the polarisability is by Clausius and Mossotti's relation.", "Tensors have x along a and y in the plane of a and b, and a Born tensor is that of the atom at its site's listed position, with a row for each direction of the field.", "The listed frequencies are harmonic, at Γ and transverse, with each degenerate set given once. Stability away from Γ wasn't calculated."], "caution": "Some of these results are doubtful; see the notes after them.", "values": {"static_permittivity": 15.4, "electronic_permittivity": 6.79, "ionic_permittivity": 8.59, "refractive_index": 2.61, "principal_refractive_indices": [2.606, 2.606, 2.606], "birefringence": 0.0, "reflectance_below_the_gap": 0.198, "electronic_polarisability_Å3_per_formula_unit": 22.7, "static_permittivity_tensor": [[15.4, 0, 0], [0, 15.4, 0], [0, 0, 15.4]], "electronic_permittivity_tensor": [[6.79, 0, 0], [0, 6.79, 0], [0, 0, 6.79]], "born_charges_e": [{"site": "Zn", "mean": 2.56}, {"site": "Sc", "mean": 3.7, "tensor": [[3.7, 0.54, 0.54], [0.54, 3.7, 0.54], [0.54, 0.54, 3.7]]}, {"site": "S", "mean": -2.49, "tensor": [[-2.49, -0.17, -0.17], [-0.17, -2.49, -0.17], [-0.17, -0.17, -2.49]]}], "infrared_active_frequencies_cm-1": [114, 236, 242, 346], "permittivity_that_each_adds": [0.67, 6.37, 0.56, 0.99], "other_optical_frequencies_cm-1": [101, 131, 156, 209, 214, 245, 264, 274, 293, 316, 367, 379], "highest_polar_longitudinal_frequency_cm-1": 400}, "structure": {"origin_choice": 2, "cell": {"a": 10.491}, "sites": [["Zn", "8a", 0.125, 0.125, 0.125], ["Sc", "16d", 0.5, 0.5, 0.5], ["S", "32e", 0.2545, 0.2545, 0.2545]], "relaxed_in": "r²SCAN", "starting_structure": "a calculated one from the Materials Project"}, "ground_state": {"method": "r²SCAN", "program": "dft", "energy_above_hull_meV_per_atom": 3, "magnetic_order": "none"}, "notes_on_the_results": {"notes": ["The k-mesh may be coarse for the vibrations. It wasn't refined further, since a small error in their forces would change the static permittivity by under 4%.", "The least direct gap is only 0.93 eV in r²SCAN, whose gaps are usually too narrow, so the electronic permittivity and the figures that follow from it may be too large. In our tests r²SCAN's ε∞ was 7% above measurement in GaAs, but 29% in Cu₂O, whose band edge has d states.", "Of the 8.59 that the ions add to the mean permittivity, 6.37 comes from the vibration at 236 cm⁻¹ (kinetic energy 57% Sc and 43% S) and 0.99 from that at 346 cm⁻¹ (57% Sc and 43% S). The lowest vibration that adds 0.1 or more is at 114 cm⁻¹ (50% Zn, 26% S and 24% Sc), and adds 0.67. The polar vibrations' mean frequency, weighted by what each adds and taken over inverse squares, is 217 cm⁻¹.", "The lowest optical vibration's kinetic energy is 62% Sc and 38% S, and the highest one's 55% S and 45% Sc.", "The structure's symmetry forbids piezoelectricity.", "The remaining notes are on the crystal's structure and ground state.", "Learned potentials relaxed some other structures of this formula and put them higher, and DFT didn't calculate them, so one may still be lower.", "At its size, the gap in r²SCAN is typically 20 to 40% too narrow, by our tests, and can be under half the real one."], "on_the_method": {"known_error": "In our tests against measurements, in r²SCAN, electronic permittivities over 5, in transition metals' compounds, were typically 16% too high (12 crystals), and static ones under 20 in those compounds were 13% off (10, mostly measured at room temperature)."}}, "run_times": {"this_property": ["r²SCAN DFPT Γ-point phonons, permittivity and Born charges with their ground state (14 atoms, 5×5×5 k-mesh, 5×5×5 k-mesh for the density and further k-points of its own for the field's response): 49 s on 16 vCPUs (AMD EPYC)."]}}